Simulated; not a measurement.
{"film": "Ir", "face": "Ir(100)", "precursor": "IrF6", "co_reactants": ["SiH4"], "about": "A calculated cycle of thermal atomic layer deposition (ALD), in growth on one face of the film itself, so it says nothing of nucleation on another material. Its values are calculated, and use a measurement only where they say so. The precursor and the process may never have been tried, and volatility wasn't calculated. * marks an adsorbed species, (g) a gas and (s) a solid. Formulas show which atoms are joined, and no multiple bonds.", "caveat": "In rev-vdW-DF2's tests of this slab with Cl, CO and an adatom, a finer k-mesh than the energies' moved an energy of adsorption by up to 0.009 eV (0.5%), a wider cell (where the site was the same) by 0.02 eV (0.9%), and more held layers by 0.06 eV (3.3%), where the percentages are of those energies' mean size. This face is as it was cut. A real clean Ir(100) takes on a denser, nearly hexagonal top layer, which many adsorbates undo, and which wasn't calculated.", "series": ["Thermal ALD on Ir(100) with SiH4, in which the metal's precursor changes", "Thermal ALD on Ir(100) from IrF6, in which the co-reactant changes", "Thermal ALD from IrF6 and SiH4, in which the film or its face changes"], "conditions": "IrF6 at 10 Pa for 2 s, then SiH4 at 100 Pa for 10 s, each followed by 5 s in vacuum.", "method": {"slab": "The slab was cut from the crystal at rev-vdW-DF2's lattice (a = 3.859 Å), and is 7.7 Å thick, with its lowest 60% of atoms held. In rev-vdW-DF2 its surface energy is 22% above that of the lowest face that was tried, (111).", "dft": "Plane-wave PAW DFT in our DFT code. Each adsorbed fragment and each step was calculated alone on a slab about 11 to 14 Å wide. Learned potentials proposed poses and paths, and rev-vdW-DF2 gave the structures and the adsorbates' harmonic vibrations. r²SCAN+rVV10, optB88-vdW and RPBE are single points on those. optB88-vdW is close kin to rev-vdW-DF2, so their agreement shows little. RPBE has no dispersion, and can leave a molecule unbound on those structures, which acts as a false barrier to its landing, so its kinetics means little for bulky precursors.", "network": "The steps were listed by rule: the loss of each ligand, the scissions of small fragments, chosen transfers of H and of ligands, and the ways to volatile products. A step outside that list may be faster. A metal complex or silane that any of our cycles doses is taken only in the pose in which it lands, even where a step makes it on the face. Some have a form that is lower by 0.2 to about 2 eV, so such a step can be far too slow.", "rates": "Harmonic transition-state theory, on the adsorbates' own modes less a saddle's lowest, with those under 50 cm⁻¹ raised to that, and ideal gases with their full entropy. There's no tunnelling, and equivalent paths count once. Diffusion and a molecule's landing in its adsorbed state are assumed to have no barrier. An atom joins or leaves a solid, with no barrier, as a bare adatom. On a flat face a lone one usually lies well above the solid, so the last ligand may leave more easily at a real step or island. A metal atom can also do so with one of the face's O, as at a kink, and in a further run with one halogen. Either can give etching, which may or may not be real. Where DFT's layers of a compound film's own elements, or of Al or Zn, gather into islands, atoms also pass straight between those and the solids, which can speed etching as well as growth, though a step's values are a lone adatom's. Other atoms first have to leave theirs.", "simulation": "Our own mean-field rate equations, with 15 sites a nm² and nothing fitted to measurements, ran from the clean face for up to 100 cycles. Residues can go on building up for thousands, so even a growth that isn't marked as still changing may later fall, or stop. By-products never return, one with a metal, Si or B but no C or H leaves no faster than its vapour pressure in that functional allows (where it isn't also a reactant, and the calculated solids and 100 Pa of O2 can make it up; RPBE's is often many powers of ten above the others', and can give false etching), and the face keeps its structure. In a cycle, residues stay on top and block the face, and a solid that their chemical potentials favour is only noted. The precursor was also run by itself, on the steps that all its cycles on this face share, and once more with its metal's carbides, nitrides, oxides and phosphides free to grow and one atomic layer of the film within reach. Any carbon of its own can also become graphite, with no barrier, in a third such run, and in no other. In those three its own O, and its N except on a nitride, are crowded as its other fragments are. No other solid has a surface of its own, so the model can miss the growth of an oxide that ends a real window. The cycles ended sooner only where they repeated exactly, or were very slow to integrate. Any others are marked as still changing if their deposit varied by over 5% plus 0.005 atoms a nm² in the last 30, unless they swing. A swing's mean can depend on the time steps. Si or B that nothing takes up stays adsorbed, so its dose limits itself by assumption. Bare foreign adatoms that are under 1e-20 a site name no solid, unless the face also holds islands of them, or bare carbon chains.", "crowding": "A fragment's binding weakens as in DFT's layers of it, or of one with the same two or more atoms other than H, and steeply beyond the densest, which a small cell can make too sharp for a large ligand. Any other, and NH3, is raised by the layer's spreading pressure times its van der Waals footprint, and if it's volatile by at most its binding. Any attraction in DFT's layers is left out, unless single atoms gather into islands. A gas with a calculated vapour pressure counts as volatile above 1e-4 Pa, a sharp switch that can itself start or stop the growth. Only this cycle's own layers lend their curves, so another cycle on this face may crowd the same fragment differently. A molecule that may lie on top of the layer takes almost no room, so one that evaporates slowly can pile up past a layer. A metal complex's saddle is raised as its reactants are, and any other by the mean of its two sides. There are no hydrogen bonds between unlike species, so NH3 and H2O are hindered too much. In 5678 of our rev-vdW-DF2 calculations of a fragment or a saddle in a layer of another, made after this rule was chosen, the mean rise was 0.52 eV, and 0.80 eV by this rule, whose mean error was 0.50 eV (77% of the rises' mean size). 40% of those layers were of O, CO, Cl or F, and 75% on pure metals. A full layer can jam, since a step's products need their whole size in it, which can give a false lack of growth. Growth can be very sensitive to those sizes: making one residue 7% smaller cut one cycle's a hundredfold, and giving fragments that differ only in H their own sizes, in place of one, moved some onsets by over 200 K, in several functionals alike. The model also assumes that H crowds only H, that bare metal atoms crowd only each other, that a co-reactant's own O, N, halogen, Si, B, Al or Zn species crowd only each other (but for O beside a halide or oxide precursor), and that all the rest crowd each other. In DFT's layers those groups do crowd each other. The assumption stands in for a real layer's defects and for reactions on top of it, so the groups' amounts can add up to more than a real face holds. One further run has a single group."}, "checks_against_measurements": ["This model missed our pass mark against published processes (70% of each outcome right, and temperatures within 50 K, better than guessing their median and 75% in order). So did an earlier version, whose cases guided its changes. It ran at its own doses, on flat faces, and is fitted to no case, but wasn't built blind to any. Growth counted, self-limited or not, at any temperature that the paper tried, unless one foreign solid stayed favoured. The figures are rev-vdW-DF2's. Its new cases are too few for a pass. Of 6 processes that grew the metal, it grew it in 3, but all of those are just old cases with one more dose. In 6 that grew an oxide or a nitride, it grew no metal, but nothing else either. For 7 precursors, its temperatures of decomposition were a mean 219 K from the published ones (42% of the absolute temperature; +162 K with its sign), or 120 K (23%; +40 K) if their carbon can become graphite, against 85 K for guessing their median. Many of the published ones are only upper bounds, and one is disputed. On the old cases, which are no test of the changes, it grew the metal in 19 of the 24 that did (RPBE in 4, and rev-vdW-DF2 in 2 if every adsorbate crowds every other), and wrongly in 3 of the 11 that didn't. It was off by 78 K (16%; +58 K) in 18 lowest reported temperatures of growth, against 47 K for guessing, and by 267 K (50%; +255 K) in 8 of decomposition, or 126 K (24%; +37 K) with graphite, against 86 K. Temperatures outside 50 to 650 °C count as those ends, and without graphite 9 of the 15 precursors didn't decompose below 650 °C. Most of the processes that grew the metal burn the ligands of Ru, Rh or Ir, and none confirms the model's growth from a chloride, or of a silicide or an aluminide.", "The model also missed our pass mark on published processes for Co, Cu, Ni, Pt, W and four nitrides, with no silicide or aluminide among them. They were listed beforehand, but the model was then changed after runs on closely related cycles, and a few weren't calculated. In rev-vdW-DF2 it grew the metal in 13 of 15 that did (7 if every adsorbate crowds every other, and 4 in RPBE), though two of those were only a Cu precursor's own decomposition. The count stayed at 13 until more of nitrogen's steps were added, which made it 14, but that came after these results had been seen, so the gain is no test. It grew the metal in just 2 of 12 more that had been set aside as poorer tests. It grew a conducting nitride in 2 of 10 that did, and only from 450 °C. Of 28 that gave an oxide, another nitride or nothing, it wrongly grew the conductor in 11 (4 with that crowding), and nothing in 14. With O₂ or O₃ as the only co-reactant, all 12 processes of Co, Cu, Ni and W really gave oxides, but it gave the metal in 7. It was off by a mean 122 K (23% of the absolute temperature; +89 K with its sign) in 11 lowest reported temperatures of growth, most of all on the nitrides, against 79 K for guessing their median. In 11 temperatures of decomposition, many only bounds and none on Cu or Ni, it was off by 264 K (51%; +264 K), or 135 K (26%; +84 K) with graphite, against 66 K. Those figures count as 650 °C the 2 that didn't grow below that, and the 7 that didn't decompose (1 with graphite).", "Against the tabulated enthalpies of 26 whole reactions of 12 precursors (halides, carbonyls and RuO₄), for each molecule of precursor, the mean absolute error was 1.57 eV (47% of the mean size) in rev-vdW-DF2, 1.59 (47%) in r²SCAN+rVV10, 1.94 (57%) in optB88-vdW and 1.76 (52%) in RPBE. Every one was too far uphill in every method, so the methods' spread doesn't show this error. VASP repeated three of them in all but RPBE, and was a further 0.05 to 0.36 eV uphill (2% to 13% of the error). In rev-vdW-DF2, 93 differences between them of over 0.3 eV (5.1 on average) were 15% off, and 95% had the right sign. So rev-vdW-DF2 missed our pass mark (0.5 eV and 15%). For 3 that burn two precursors' ligands, the mean absolute error was 5.53 eV (8.9% of the mean size) in rev-vdW-DF2, 4.46 (7.1%) in r²SCAN+rVV10, 5.67 (9.1%) in optB88-vdW and 4.88 (7.8%) in RPBE. So rev-vdW-DF2 missed our pass mark (the same).", "Against 15 barriers of small molecules on Ru, Rh, Ir and NiAl, derived from measurements (three are those of functionals that match molecular beams, one of them RPBE), the mean absolute error was 0.41 eV (46% of the mean size) in rev-vdW-DF2, 0.50 (55%) in r²SCAN+rVV10, 0.35 (39%) in optB88-vdW and 0.16 (18%) in RPBE. On average rev-vdW-DF2 put the 7 from the gas 0.56 eV (77%) too low, the 5 splittings on the surface 0.29 eV (31%) too low and the 3 recombinations 0.28 eV (22%) too high. In rev-vdW-DF2, 29 differences between them of over 0.2 eV (0.87 on average) were 58% off, and 86% had the right sign. So rev-vdW-DF2 missed our pass mark (0.2 eV and 25%, with differences under 50% off and 85% right in sign). RPBE met it. Trends between faces are barely tested. No measured case had a halogen, a precursor or a large ligand, or was on Mo or a silicide.", "Against 9 binding energies of H, O and small molecules on Ru, Rh and Ir, derived from measurements, the mean absolute error was 0.33 eV (29% of the mean size) in rev-vdW-DF2, 0.49 (43%) in r²SCAN+rVV10, 0.33 (29%) in optB88-vdW and 0.29 (25%) in RPBE. In rev-vdW-DF2, all of them were too strong. RPBE's error is mostly that of NH₃ and two alkanes, which it binds too weakly or not at all. In rev-vdW-DF2, 7 differences between them of over 0.2 eV (0.61 on average) were 25% off, and 100% had the right sign. So rev-vdW-DF2 missed our pass mark (0.2 eV and 25%, with differences under 50% off and 85% right in sign). Trends between faces are barely tested. No measured case had a halogen, a precursor or a large ligand, or was on Mo or a compound."], "this_network": {"fragments": 27, "steps": {"with a saddle": 18, "with no saddle on their lowest proposed path": 4, "with an estimated top": 6, "dropped, since a fragment of theirs falls apart by itself": 7, "left out for want of a value": 1}, "layers": 5, "left_out": ["IrF6* + H* → IrF5* + HF*"]}, "how_steps_are_given": "Each functional's list is the reaction energy and the barrier (electronic, in eV), and log10 of the rate constant per second at 200, 300 and 400 °C. All are for the bare face, and count from reactants that lie apart, so crowding changes them. A rate is the constant times each reactant's coverage, and a landing's is for one site at its dose's pressure. The bonds and the prefactor are rev-vdW-DF2's, and the prefactor goes with the electronic barrier at 300 °C. The lists of fastest steps rank only scissions, chosen transfers and desorption, and not additions or most other reverse steps, which may be faster.", "cycle": {"simulation": "rev-vdW-DF2's at 350 °C", "outcome": "self-limited growth", "its last cycle's balance for each Ir atom, to two figures, without traces but with side reactions, which an endless supply of gas can make huge": "38 IrF6(g) + 26 SiH4(g) → Ir(s) + 37 IrF4(g) + 11 SiF4(g) + 0.79 SiHF3(g) + 14 SiF2(g) + 50 H2(g) + 4.7 HF(g)", "doubt": "For its gases to leave at 350 °C, the model's crowding has to weaken their binding: SiF2's by at least 1.1 eV. On a real face they may stay, or react in another way.", "route": "One closed route along that cycle's net flows, for one unit of Ir. Others run beside it, so its net reaction needn't be the balance.", "net": {"reaction": "IrF6(g) + 3/2 SiH4(g) → Ir(s) + 3/2 SiF4(g) + 3 H2(g)", "electronic energy, and free energy at 200, 300 and 400 °C with each gas at 1 bar, in eV": {"rev-vdW-DF2": [-13.72, -14.79, -15.0, -15.21], "r²SCAN+rVV10": [-14.21, -15.28, -15.48, -15.7], "optB88-vdW": [-13.63, -14.7, -14.91, -15.12], "RPBE": [-12.91, -13.98, -14.19, -14.4]}, "agreement": "The functionals agree on the sign at 300 °C, where they differ by up to 1.29 eV, or 9% of its mean size.", "by_other_methods": {"about": "Enthalpy at 298 K, partly from measurement. The gases and the solid's free atoms are in each method, in Gaussians, with rev-vdW-DF2's vibrations. The atoms condense by their elements' measured enthalpies of sublimation (CRC Handbook, 2000), and a compound forms from its elements in rev-vdW-DF2. It has no spin–orbit coupling, whose lowering of a heavy atom would put deposition further downhill. No rate or simulation uses it. Against the tabulated enthalpies of 12 reductions of gaseous halides and oxides by H₂, the mean absolute error was 0.46 eV (20% of the mean size) in ωB97M-V, 0.55 (23%) in ωB97M(2) and 0.35 (15%) in CCSD(T). So ωB97M-V missed our pass mark (0.5 eV and 15%). On the 26 reactions by which the slabs' methods were checked, the mean absolute error was 0.72 eV (21% of the mean size) in ωB97M-V, 0.85 (25%) in ωB97M(2) and 0.32 (9.4%) in CCSD(T). On the 3 that burn ligands, the mean absolute error was 1.68 eV (2.7% of the mean size) in ωB97M-V, 1.68 (2.7%) in ωB97M(2) and 0.32 (2.1%) in CCSD(T) (on the 1 that gave a value). No scored case had Rh or Ir.", "enthalpy_at_25_°C_eV": {"CCSD(T)": -16.13, "ωB97M-V": -15.55, "ωB97M(2)": -15.05}}}, "doses": [{"dose": "IrF6", "sum": "IrF6(g) + 5/4 Si* → IrF* + 5/4 SiF4(g)", "steps": [{"step": "IrF6(g) → IrF6*", "rev-vdW-DF2": [-2.39, 0.0, 3.7, 3.6, 3.6], "r²SCAN+rVV10": [-2.87, 0.0, 3.7, 3.6, 3.6], "optB88-vdW": [-2.58, 0.0, 3.7, 3.6, 3.6], "RPBE": [-1.04, 0.0, 3.7, 3.6, 3.6]}, {"step": "IrF6* → IrF5* + F*", "rev-vdW-DF2": [-1.43, 0.07, 12.2, 12.3, 12.4], "r²SCAN+rVV10": [-1.65, 0.1, 11.9, 12.0, 12.2], "optB88-vdW": [-1.35, 0.07, 12.2, 12.3, 12.4], "RPBE": [-1.24, 0.04, 12.5, 12.5, 12.6], "bonds_at_the_saddle": "Ir–F 2.50 Å", "log10_prefactor": 12.9}, {"step": "IrF5* → IrF4* + F*", "rev-vdW-DF2": [-0.4, 0.45, 8.5, 9.3, 9.9], "r²SCAN+rVV10": [-0.47, 0.59, 7.0, 8.1, 8.9], "optB88-vdW": [-0.51, 0.36, 9.5, 10.1, 10.6], "RPBE": [-0.29, 0.39, 9.1, 9.8, 10.3], "bonds_at_the_saddle": "Ir–F 2.64 Å", "log10_prefactor": 13.3}, {"step": "IrF4* → IrF3* + F*", "rev-vdW-DF2": [-0.75, 0.26, 10.3, 10.8, 11.2], "r²SCAN+rVV10": [-0.73, 0.4, 8.9, 9.7, 10.2], "optB88-vdW": [-0.62, 0.35, 9.4, 10.1, 10.5], "RPBE": [-0.85, 0.17, 11.4, 11.7, 11.9], "bonds_at_the_saddle": "Ir–F 2.15 Å", "log10_prefactor": 13.1}, {"step": "IrF3* → IrF2* + F*", "note": "In DFT further bonds parted beyond its top.", "rev-vdW-DF2": [-0.53, 9.7, 10.4, 10.8], "r²SCAN+rVV10": [-0.45, 0.48, 8.6, 9.5, 10.1], "optB88-vdW": [-0.54, 9.7, 10.4, 10.9], "RPBE": [-0.62, 0.35, 10.0, 10.6, 11.0], "bonds_at_the_saddle": "Ir–F 2.45 Å", "log10_prefactor": 13.7}, {"step": "IrF2* → IrF* + F*", "rev-vdW-DF2": [-0.67, 0.12, 11.1, 11.3, 11.5], "r²SCAN+rVV10": [-0.83, 0.1, 11.4, 11.5, 11.7], "optB88-vdW": [-0.67, 0.12, 11.1, 11.3, 11.5], "RPBE": [-0.55, 0.15, 10.8, 11.1, 11.3], "bonds_at_the_saddle": "Ir–F 2.03 Å", "log10_prefactor": 12.4}, {"step": "Si* + F* → SiF*", "times": "5/4", "rev-vdW-DF2": [-1.69, 0.62, 6.5, 7.6, 8.5], "r²SCAN+rVV10": [-1.71, 0.8, 4.6, 6.1, 7.1], "optB88-vdW": [-1.68, 0.61, 6.6, 7.7, 8.5], "RPBE": [-1.87, 0.56, 7.2, 8.2, 8.9], "bonds_at_the_saddle": "F–Si 2.64 Å", "log10_prefactor": 13.1}, {"step": "SiF* + F* → SiF2*", "times": "5/4", "rev-vdW-DF2": [-0.3, 0.61, 6.3, 7.5, 8.3], "r²SCAN+rVV10": [-0.14, 0.75, 4.8, 6.2, 7.2], "optB88-vdW": [-0.4, 0.6, 6.4, 7.5, 8.3], "RPBE": [-0.41, 0.56, 6.9, 7.9, 8.7], "bonds_at_the_saddle": "F–Si 2.39 Å", "log10_prefactor": 12.8}, {"step": "SiF2* + F* → SiF3*", "times": "5/4", "rev-vdW-DF2": [-0.75, 0.48, 7.6, 8.5, 9.2], "r²SCAN+rVV10": [-0.69, 0.61, 6.3, 7.5, 8.3], "optB88-vdW": [-0.8, 0.49, 7.5, 8.5, 9.1], "RPBE": [-0.89, 0.47, 7.8, 8.7, 9.3], "bonds_at_the_saddle": "Si–F 2.49 Å", "log10_prefactor": 12.8}, {"step": "SiF3* + F* → SiF4*", "times": "5/4", "rev-vdW-DF2": [-0.15, 0.71, 5.1, 6.4, 7.3], "r²SCAN+rVV10": [0.03, 0.8, 4.1, 5.6, 6.6], "optB88-vdW": [-0.17, 0.69, 5.2, 6.5, 7.4], "RPBE": [-0.52, 0.72, 5.0, 6.3, 7.3], "bonds_at_the_saddle": "Si–F 1.69 Å", "log10_prefactor": 12.6}, {"step": "SiF4* → SiF4(g)", "times": "5/4", "rev-vdW-DF2": [0.21, 0.21, 13.0, 13.1, 13.1], "r²SCAN+rVV10": [0.32, 0.32, 11.9, 12.3, 12.6], "optB88-vdW": [0.29, 0.29, 12.3, 12.6, 12.8], "RPBE": [-0.11, 0.0, 13.0, 13.1, 13.1], "log10_prefactor": 14.9}]}, {"dose": "SiH4", "sum": "IrF* + 3/2 SiH4(g) → Ir(s) + 1/4 SiF4(g) + 3 H2(g) + 5/4 Si*", "steps": [{"step": "SiH4(g) → SiH* + 3 H*", "times": "3/2", "note": "No minimum was found for SiH4*, whose pieces stand for it.", "rev-vdW-DF2": [-4.91, 0.0, 5.2, 5.1, 5.1], "r²SCAN+rVV10": [-5.67, 0.0, 5.2, 5.1, 5.1], "optB88-vdW": [-4.6, 0.0, 5.2, 5.1, 5.1], "RPBE": [-4.09, 0.0, 5.2, 5.1, 5.1]}, {"step": "IrF* → Ir* + F*", "rev-vdW-DF2": [1.03, 1.42, -2.4, 0.2, 2.1], "r²SCAN+rVV10": [0.99, 1.44, -2.6, 0.1, 2.0], "optB88-vdW": [0.97, 1.36, -1.8, 0.7, 2.5], "RPBE": [1.21, 1.56, -3.8, -1.0, 1.1], "bonds_at_the_saddle": "Ir–F 2.73 Å", "log10_prefactor": 12.7}, {"step": "SiH* → Si* + H*", "times": "3/2", "rev-vdW-DF2": [-0.14, 0.8, 5.0, 6.4, 7.5], "r²SCAN+rVV10": [-0.15, 0.86, 4.3, 5.9, 7.0], "optB88-vdW": [-0.09, 0.82, 4.8, 6.2, 7.3], "RPBE": [-0.04, 0.85, 4.4, 6.0, 7.1], "bonds_at_the_saddle": "Si–H 1.56 Å", "log10_prefactor": 13.5}, {"step": "Si* + F* → SiF*", "times": "1/4", "values": "as above"}, {"step": "SiF* + F* → SiF2*", "times": "1/4", "values": "as above"}, {"step": "SiF2* + F* → SiF3*", "times": "1/4", "values": "as above"}, {"step": "SiF3* + F* → SiF4*", "times": "1/4", "values": "as above"}, {"step": "SiF4* → SiF4(g)", "times": "1/4", "values": "as above"}, {"step": "2 H* → H2*, with no saddle by assumption", "times": "3", "note": "Many starts of H2* fell apart as they relaxed on the learned potential PET-MAD, so the simulation lets it split and rejoin with no saddle, beside any path that has one. DFT didn't test that.", "reaction_energy_eV": {"rev-vdW-DF2": 1.24, "r²SCAN+rVV10": 1.51, "optB88-vdW": 1.13, "RPBE": 1.04}}, {"step": "H2* → H2(g)", "times": "3", "rev-vdW-DF2": [0.05, 0.05, 11.7, 11.6, 11.6], "r²SCAN+rVV10": [0.07, 0.07, 11.5, 11.5, 11.4], "optB88-vdW": [0.06, 0.06, 11.5, 11.5, 11.5], "RPBE": [-0.03, 0.0, 12.6, 12.3, 12.2], "log10_prefactor": 12.1}, {"step": "Ir* → Ir(s)", "reaction_energy_eV": {"rev-vdW-DF2": -0.85, "r²SCAN+rVV10": -0.91, "optB88-vdW": -0.74, "RPBE": -0.7}}]}]}, "competing_reactions": {"fastest_steps_of_each_reactant_and_ligand": {"IrF6*": [{"step": "IrF6* → IrF5* + F*", "values": "as above"}, {"step": "IrF6* + Si* → IrF5* + SiF*", "note": "Its top isn't a converged saddle, but is held where a learned potential's was.", "rev-vdW-DF2": [-3.12, 0.1, 11.1, 11.3, 11.5], "r²SCAN+rVV10": [-3.36, 0.12, 11.0, 11.2, 11.3], "optB88-vdW": [-3.03, 0.09, 11.3, 11.4, 11.5], "RPBE": [-3.1, 0.17, 10.4, 10.7, 10.9], "log10_prefactor": 12.2}, {"step": "IrF6* → IrF6(g)", "rev-vdW-DF2": [2.39, 2.39, -8.7, -4.4, -1.4], "r²SCAN+rVV10": [2.87, 2.87, -13.8, -8.6, -5.0], "optB88-vdW": [2.58, 2.58, -10.7, -6.1, -2.8], "RPBE": [1.04, 1.04, 5.7, 7.5, 8.7], "log10_prefactor": 16.6}]}, "the_precursor_alone": {"about": "One dose and purge of the precursor on the clean face at 400 °C, in rev-vdW-DF2's simulation.", "gases_given_off_less_taken_up_per_nm2": {"IrF4(g)": 8.5, "IrF6(g)": -7.2, "IrF5(g)": 0.0093}, "left_on_each_nm2": {"F*": 6.5, "IrF*": 2.6, "IrF2*": 0.22}, "one_of_its_routes": "IrF6(g) → IrF4(g) + 2 F*", "steps": [{"step": "IrF6(g) → IrF6*", "values": "as above"}, {"step": "IrF6* → IrF5* + F*", "values": "as above"}, {"step": "IrF5* → IrF4* + F*", "values": "as above"}, {"step": "IrF4* → IrF4(g)", "rev-vdW-DF2": [3.02, 3.02, -14.1, -8.7, -4.9], "r²SCAN+rVV10": [3.37, 3.37, -17.9, -11.8, -7.5], "optB88-vdW": [3.15, 3.15, -15.5, -9.8, -5.8], "RPBE": [1.59, 1.59, 1.0, 3.9, 5.8], "log10_prefactor": 17.9}]}, "by_thermodynamics": {"about": "Each reactant's most favourable overall reaction by itself or with the film, whatever its rate, among the calculated solids and this network's gases, by rev-vdW-DF2's free energy at 300 °C.", "IrF6": "none", "SiH4": {"reaction": "3 Ir(s) + SiH4(g) → Ir3Si(s) + 2 H2(g)", "electronic energy, and free energy at 200, 300 and 400 °C with each gas at 1 bar, in eV": {"rev-vdW-DF2": [-1.64, -2.15, -2.25, -2.35], "r²SCAN+rVV10": [-1.76, -2.28, -2.37, -2.47], "optB88-vdW": [-1.45, -1.97, -2.06, -2.16], "RPBE": [-1.46, -1.98, -2.08, -2.18]}, "agreement": "The functionals agree on the sign at 300 °C, where they differ by up to 0.31 eV, or 14% of its mean size."}}, "decomposition_in_the_gas": {"method": "Single points in Gaussian bases in our DFT code, on PBE0-D3(BJ) structures, for the single steps that a search with the learned potential OrbMol-v2 found likeliest. Saddles have transition-state theory's rates, and bonds that break without one a ceiling, from rejoining at every collision. The rates are for 10 Pa of the vapour in 100 Pa of N2, and are forward ones alone, so less is lost where the products rejoin. Surfaces, chains and routes of several steps aren't counted, and can be far faster. Against 5 measured rates of silanes' and aluminium alkyls' eliminations at high pressure, the rates were off by a mean factor of 18.1 in ωB97M-V, 19.8 in PBE0-D3(BJ) and 86.0 in r²SCAN-D4. As free-energy barriers, in ωB97M-V, 8 differences between them of over 0.2 eV (0.68 on average) were 29% off, and 100% had the right sign. So ωB97M-V missed our pass mark (tenfold, with differences under 50% off and 85% right in sign). No transition metal's rate was checked, nor the slowing at low pressure. These rates aren't in the simulation.", "IrF6": {"fastest_at_400_°C": "IrF6 → IrF5 + F", "log10 of a ceiling on the calculated channels' forward rate per second at 200, 300 and 400 °C": {"ωB97M-V": [-12.5, -7.4, -4.0], "PBE0-D3(BJ)": [-14.9, -9.2, -5.4], "r²SCAN-D4": [-21.1, -14.2, -9.4], "ωB97M(2)": [-13.8, -8.3, -4.7], "CCSD(T)": [-13.4, -8.0, -4.5]}}, "SiH4": {"fastest_at_400_°C": "SiH4 → SiH2 + H2", "doubts": ["This molecule is one of the check's. At 837 °C and high pressure, ωB97M-V's rate for single molecules is 7.4 times too slow."], "log10 of the calculated channels' forward rate per second at 200, 300 and 400 °C": {"ωB97M-V": [-13.9, -9.4, -6.3], "PBE0-D3(BJ)": [-14.8, -10.2, -6.9], "r²SCAN-D4": [-15.2, -10.5, -7.2], "ωB97M(2)": [-14.9, -10.2, -7.0], "CCSD(T)": [-14.4, -9.8, -6.7]}}}}, "simulated_growth": {"about": "Simulated every 25 °C. Growth is the metal's atoms a nm² in the last cycle, and counts from 0.15. It's unlimited, as in chemical vapour deposition, if it's over 30 or if a dose of the precursor by itself still deposits over a quarter as much after 200 to 1,900 s of it, on the shared steps, which lack any traps or routes that this cycle's add. That deposit may then still be changing, by tenfold or more. What one reactant deposits otherwise is named at about that share, and etching is a net loss of the metal. Such rates assume an endless supply of gas. Self-limited growth needn't be saturated, since the cycle may clear the residues that stop a reactant by itself. A window is where growth is self-limited, the metal's share of the deposit is within 9 at.% of the film's, the precursor doesn't go on depositing with its residues, and no foreign solid is named. One is named only if it's favoured at the end of every dose (in unlimited growth, of the precursor's), among the elements and the incomplete set of compounds, nearly all binary, that were calculated. The face also has to hold over one atom a nm² of each of its foreign elements, even if only in whole ligands, so a solid may be favoured within a window too. Of several, the one that gains most for each of its atoms is named, though another may be more stable. Where the cycles swing, and no solid passes that test in all of them, one that passes it in over half of them is named. All four functionals put every checked deposition from a halide, a carbonyl or RuO4 too far uphill, by about half of its enthalpy's mean size, so a lack of growth, or etching, may be false even where they agree.", "doubt": "IrF4 or IrF5 leaves as fast as its vapour pressure in the model allows at 100 °C in rev-vdW-DF2; 50 °C in optB88-vdW. That rate is an upper bound, and the pressure can be several powers of ten off, so any etching, onset or end of growth there is unsure. Up to 400 °C the film is etched as IrF4 in only some functionals (300 to 400 °C in RPBE), so that may be their error. Whether rev-vdW-DF2 has a window rests on which adsorbates are assumed to crowd each other.", "rev-vdW-DF2": {"outcomes": {"50 to 125 °C": "no growth of Ir, with solid Ir3Si5 favoured", "150 °C": "no growth of Ir, with solid Ir3Si4 favoured", "175 to 250 °C": "no growth of Ir", "275 to 450 °C": "self-limited growth", "475 to 650 °C": "etching"}, "°C": [100, 150, 200, 250, 300, 350, 400], "Ir in a cycle": [0, 0.013, 0.026, 0.06, 0.34, 0.77, 1.8], "Ir from the precursor alone": [0, 0, 0, 0, 0, -2.0, -3.8], "where_the_layer_swings_from_cycle_to_cycle_so_that_the_last_ones'_mean_is_given": "175 °C", "at_250_°C_where_the_cycles_give_no_growth": {"left_on_each_nm2": {"Si*": 17, "SiF*": 0.55}, "most_limiting_step": "IrF* → Ir* + F*, in the dose and purge of IrF6. Its barrier on the bare face is 1.42 eV. Made ten times faster both ways, it raises the growth a few cycles later from 0.06 to 0.28, the most of 21 tried that pile up no residue. Over the last 20 of 200 more cycles the mean growth is 0.28 with that haste, and 0.06 without. It makes a bare adatom, which real growth may not need."}}, "r²SCAN+rVV10": {"outcomes": {"50 °C": "no growth of Ir, with solid Si favoured", "75 °C": "no growth of Ir, with solid Ir3Si4 favoured", "100 °C": "no growth of Ir, with solid Ir4Si5 favoured", "125 °C": "no growth of Ir, with solid IrSi favoured", "150 to 300 °C": "no growth of Ir", "325 to 550 °C": "self-limited growth", "575 to 650 °C": "etching"}, "°C": [100, 150, 200, 250, 300, 350, 400], "Ir in a cycle": [0, 0.0061, 0, 0.011, 0.074, 0.3, 0.96], "Ir from the precursor alone": [0, 0, 0, 0, 0, 0, 0], "where_the_layer_swings_from_cycle_to_cycle_so_that_the_last_ones'_mean_is_given": "150 °C", "at_300_°C_where_the_cycles_give_no_growth": {"left_on_each_nm2": {"Si*": 18}, "most_limiting_step": "IrF* → Ir* + F*, in the dose and purge of IrF6. Its barrier on the bare face is 1.44 eV. Made ten times faster both ways, it raises the growth a few cycles later from 0.074 to 0.3, the most of 20 tried that pile up no residue. Over the last 20 of 200 more cycles the mean growth is 0.3 with that haste, and 0.074 without. It makes a bare adatom, which real growth may not need."}}, "optB88-vdW": {"outcomes": {"50 °C": "no growth of Ir, with solid Ir3Si5 favoured", "75 °C": "no growth of Ir, with solid Ir3Si4 favoured", "100 to 125 °C": "no growth of Ir, with solid Ir4Si5 favoured", "150 °C": "no growth of Ir, with solid IrSi favoured", "175 °C": "self-limited growth", "200 to 275 °C": "no growth of Ir", "300 to 325 °C": "self-limited growth", "350 °C": "no growth of Ir", "375 to 425 °C": "self-limited growth", "450 to 650 °C": "etching"}, "°C": [100, 150, 200, 250, 300, 350, 400], "Ir in a cycle": [0, 0.038, 0.014, 0.045, 0.24, -0.1, 0.69], "Ir from the precursor alone": [0, 0, 0, 0, 0, -4.0, -5.4], "at_150_°C_where_the_cycles_give_no_growth": {"left_on_each_nm2": {"SiF*": 9.8, "IrF*": 5.6, "Si*": 4.6}, "most_limiting_step": "IrF* → Ir* + F*, in the dose and purge of SiH4. Its barrier on the bare face is 1.36 eV. Made ten times faster both ways, it raises the growth a few cycles later from 0.038 to 0.37, the most of 13 tried that pile up no residue. Over the last 20 of 200 more cycles the mean growth is 0.37 with that haste, and 0.038 without. It makes a bare adatom, which real growth may not need."}}, "RPBE": {"outcomes": {"50 to 150 °C": "no growth of Ir, with solid Si favoured", "175 °C": "no growth of Ir, with solid Ir3Si5 favoured", "200 to 225 °C": "no growth of Ir, with solid Ir3Si4 favoured", "250 °C": "self-limited growth, with solid IrSi favoured", "275 °C": "self-limited growth", "300 to 650 °C": "etching"}, "°C": [100, 150, 200, 250, 300, 350, 400], "Ir in a cycle": [0, 0, 0.018, 0.62, -2.6, -3.8, -4.7], "Ir from the precursor alone": [0, -2.6, -12, -21, -12, -11, -12], "at_225_°C_where_the_cycles_give_no_growth": {"left_on_each_nm2": {"Si*": 14, "IrF*": 5.5, "SiF*": 2.6}}}, "rev-vdW-DF2, if every adsorbate crowds every other": {"50 to 250 °C": "no growth of Ir, with solid IrSi favoured", "275 to 300 °C": "no growth of Ir, with solid Ir4Si5 favoured", "325 to 350 °C": "no growth of Ir, with solid Ir3Si4 favoured", "375 °C": "no growth of Ir, with solid Ir3Si5 favoured", "400 to 650 °C": "no growth of Ir, with solid Si favoured"}, "rev-vdW-DF2, if a metal atom can join or leave the film with one halogen, as at a kink": {"50 to 125 °C": "self-limited growth", "150 to 650 °C": "etching"}}, "one_simulated_cycle": {"about": "Cycle 3 of rev-vdW-DF2's simulation at 350 °C, on each nm². Only the largest amounts are given.", "doses": [{"dose": "IrF6", "gases_given_off_less_taken_up": {"IrF6(g)": -29, "IrF4(g)": 29, "SiF2(g)": 9.9, "SiF4(g)": 7.6}, "left_after_its_purge": {"F*": 9.7, "IrF*": 1.3, "IrF2*": 0.23}}, {"dose": "SiH4", "gases_given_off_less_taken_up": {"H2(g)": 38, "SiH4(g)": -20, "HF(g)": 3.6, "SiF4(g)": 1.0, "SiF2(g)": 0.93, "SiHF3(g)": 0.61}, "left_after_its_purge": {"Si*": 18}}]}, "simulated_window_up_to_400_°C": {"rev-vdW-DF2": "275 to 400 °C", "r²SCAN+rVV10": "325 to 400 °C", "optB88-vdW": "175, 300 to 325 and 375 to 400 °C", "RPBE": "275 °C", "agreement": "All have one, but no temperature is in all of them.", "rev-vdW-DF2, if every adsorbate crowds every other": "none", "rev-vdW-DF2, if the steps whose tops weren't found have no barrier": "275 to 400 °C", "rev-vdW-DF2, if a metal atom can join or leave the film with one halogen, as at a kink": "50 to 125 °C", "caveat": "Within rev-vdW-DF2's window, a long dose of the precursor by itself favours solid IrF3. It might go on decomposing on that solid, which the model can't show, so a real window may end far lower.", "solids_within_a_cycle": "At 350 °C rev-vdW-DF2 favours solid IrF3 after IrF6, by 0.03 eV an atom; and Si after SiH4, by 2.86 eV an atom. The model keeps such atoms on top, for another dose to remove, so a real film may be less pure, or that solid.", "self-limited growth, without the window's other conditions": {"rev-vdW-DF2": "275 to 400 °C", "r²SCAN+rVV10": "325 to 400 °C", "optB88-vdW": "175, 300 to 325 and 375 to 400 °C", "RPBE": "250 to 275 °C"}}}